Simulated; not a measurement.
{"title": "On bare bixbyite Sc₂O₃(111), one Sc atom takes 2 hfac", "sort": "removal by an acid", "process": "A model of a step in thermal atomic layer etching. Materials and reagents are varied systematically, so this pair needn't be a known or workable etch.", "surface": "bare bixbyite Sc₂O₃(111). The reacting atom is one of the top Sc atoms, chosen for its low coordination. It starts with 5 O as neighbours.", "notation": "Each energy is that of its equation's right side less the left, so it's negative where energy is released. What isn't in square brackets is a gas. hfac is hexafluoroacetylacetonate.", "series": [{"series": "On oxides, a metal atom takes 2 hfac", "what_changes": "the surface", "here": "bare bixbyite Sc₂O₃(111)"}, {"series": "On the (111) face of a bixbyite oxide, a metal atom takes 2 hfac", "what_changes": "the compound", "here": "Sc₂O₃"}, {"series": "On bare bixbyite Sc₂O₃(111), one Sc atom takes 2 of an anionic ligand", "what_changes": "the ligand", "here": "hfac"}, {"series": "On bare bixbyite Sc₂O₃(111), one Sc atom takes one hfac after another", "what_changes": "their number", "here": 2}], "method": {"slab": "The slab was cut from the crystal, at r²SCAN+rVV10's lattice, as a stoichiometric and nonpolar one whose ending the learned potential PET-MAD chose. Both its sides were relaxed in r²SCAN+rVV10 before its lowest atoms were held. For this record DFT relaxed all but the 34 held atoms of the slab's 120 (Sc₄₈O₇₂), in a periodic cell of 13.88 by 13.88 Å at 60° (1.67 nm²) that is 27.5 Å high.", "dft": "Plane-wave PAW DFT in our DFT code, with a cutoff of 570 eV (around which the plane waves fade out), the Γ point alone, Gaussian smearing of 0.02 eV and a dipole correction. Each gas is one molecule in a box, at the same cutoff. Structures were converged on r²SCAN+rVV10's own forces, to 0.03 eV/Å unless a doubt says otherwise, by our optimiser, in which a learned potential only chooses the next point. Each energy is then a single point with a search for lower electronic states, magnetic ones included. The values in HSE06-D3(BJ), rev-vdW-DF2, RPBE and ωB97M-V are such single points on r²SCAN+rVV10's structures, and not those methods' own minima or saddles. RPBE has no dispersion term, so can put a state that dispersion binds, as it does a large adsorbed molecule, far too high.", "search": "Each changed surface was searched with the potential PET-MAD-S 1.6, learned from r²SCAN without spin, with D3(BJ) added, in 432 to 672 relaxations from random starts, short hot dynamics, ligands placed anew, hops of anions and hops of protons. Only forms in which every ligand is whole and bonded to the reacting atom, and no other metal atom has moved by over 1.6 Å, were counted. Those counts include a deeper search, from new starts and with more moves of anions, for the surface with 1 hfac on its Sc atom and 1 H on its O atoms and the surface with 2 hfac on its Sc atom and 2 H on its O atoms. Molecules' shapes and spins were searched with the learned potential OrbMol-v2. DFT relaxed the lowest one or few of each, and its own lowest is given. A lower form may exist."}, "known_errors": ["This sort missed our check against whether acetylacetone etches oxide powders continuously, a little or not at all, which tests only an order. Over 9 cases, the energy of an atom's whole removal from one flat face in r²SCAN+rVV10 put 7 of 20 like pairs (35%) in the measured order, where the mark was 75% and chance gives 50%. So these energies alone don't tell which oxides an acid etches. No other acid was tested. Split afterwards, 4 of 6 pairs of one valence were right, but only 3 of the other 14. The likely reason is that these energies lack the entropy of the gas that is used up, and so favour a metal that takes more ligands.", "A search with twice the effort and another seed led DFT to a form of one of the changed surfaces over 0.1 eV lower in 11 of 46 repeated cases (by up to 1.33 eV). Those repeats were made without any deeper search. On halides, slabs with 1.5 to 2.1 times the atoms changed 12 cases' energies by 0.076 eV on average (2.1% of their mean size), and by at most 0.22. VASP, on the same structures and where it found the same total moments, changed 26 cases' energies by 0.035 eV on average (1.3% of their mean size), and by at most 0.18. A finer k-mesh changed 24 cases' energies by 0.007 eV on average (0.2% of their mean size), and by at most 0.08.", "With two or more ligands on the atom, one search alone can miss a far lower form. ", "Molecules and crystals passed our check of the changes between like cases, against measured or tabulated enthalpies, which include the vibrations that these energies lack. r²SCAN+rVV10's mean errors, with their shares of the enthalpies' mean size, were 0.17 eV (5%) for 19 sublimations of halides, 0.10 eV (9%) for 13 gaseous dimers and adducts, 0.31 eV (33%) for 9 gas reactions that each exchange two to four F for Cl (half of it from InF₃ alone) and 0.33 eV (35%) for 4 reactions that form gaseous acetylacetonates. In the first two groups its values mostly lie above the enthalpies. On r²SCAN+rVV10's structures the four shares were 4, 8, 50 and 52% in HSE06-D3(BJ); 11, 10, 39 and 46% in rev-vdW-DF2; 43, 42, 41 and 53% in RPBE; 4, 5, 35 and 24% in ωB97M-V.", "Energies are electronic ones, extrapolated to no smearing, with no zero-point, thermal or entropy terms and no spin–orbit coupling. They hold for this slab and coverage, and the slab's size wasn't varied for this case.", "These are differences between minima. No barrier was calculated, nor any decomposition of the ligands, and each gas is the one written molecule, though some would condense or form larger ones."], "values": [{"quantity": "energy to take up the last ligand from its acid", "definition": "[the surface with 1 hfac on its Sc atom and 1 H on its O atoms] + Hhfac → [the surface with 2 hfac on its Sc atom and 2 H on its O atoms]", "eV": {"r²SCAN+rVV10": -2.04, "HSE06-D3(BJ)": -1.99, "rev-vdW-DF2": -1.76, "RPBE": -0.71, "ωB97M-V": -2.17}, "agreement": "The 4 methods with dispersion agree on the sign, and span 0.41 eV, or 20% of r²SCAN+rVV10's value. RPBE, without dispersion, has the same sign as r²SCAN+rVV10."}], "notes": ["In the search for the surface with 1 hfac on its Sc atom and 1 H on its O atoms, the learned potential met a form 0.43 eV below its own lowest, in which a ligand was no longer bonded to the reacting atom, and which DFT didn't calculate. That form was passed over, so the state may be metastable.", "In the search for the surface with 2 hfac on its Sc atom and 2 H on its O atoms, DFT met a form 0.59 eV lower in which a ligand was no longer bonded to the reacting atom. That form was passed over, so the state may be metastable.", "With 2 hfac, 1 of the surface's own O has changed site. That state's energy includes this, on which the methods can differ much.", "With 2 hfac, a ligand is mainly bonded to a neighbouring Sc atom."], "states": {"about": "All of these are r²SCAN+rVV10's, unless a key names another method. An atom's number is its place in the cell, and a bonded neighbour is any atom within about 1.3 times the sum of the covalent radii. A slab's gap and edges are those of the whole thin slab at its k-points, surface states and underside included, so they aren't the material's own. The dipole is the whole cell's, and is positive where its positive end is on top. Numbers differ from state to state. Positions are those of the reacting atom, its ligands and their bonded neighbours, or of the atoms around a vacancy, with the vacuum along +z.", "each": [{"state": "the starting surface", "formula": "Sc₄₈O₇₂", "bonded_neighbours_Å": {"Sc23": "O100 2.03, O74 2.04, O104 2.08, O101 2.09, O83 2.23"}, "bonds_that_tie_it_to_the_surface_Å": {"Sc23": [2.03, 2.04, 2.08, 2.09, 2.23]}, "bader_charges_e": {"Sc23": 2.08}, "gap_eV": {"r²SCAN+rVV10": 4.13, "HSE06-D3(BJ)": 5.11}, "band_edges_from_the_vacuum_eV": {"r²SCAN+rVV10": {"highest_filled": -6.4, "lowest_empty": -2.27}, "HSE06-D3(BJ)": {"highest_filled": -7.08, "lowest_empty": -1.97}}, "dipole_e_Å": 0.0, "positions_Å": "Sc23 18.87 11.12 12.78; O74 19.23 11.01 10.78; O83 17.01 12.08 12.01; O100 17.41 9.79 13.26; O101 19.23 13.15 13.15; O104 20.63 10.08 13.15"}, {"state": "the surface with 1 hfac on its Sc atom and 1 H on its O atoms", "formula": "Sc₄₈C₅H₂O₇₄F₆", "other_starts_relaxed_by_dft_lie_higher_by_eV": [0.11, 0.2, 0.2], "bonded_neighbours_Å": {"Sc23": "O101 2.03, O104 2.08, O74 2.08, O83 2.17, O100 2.24, O133 2.29", "H135": "O100 0.96"}, "bonds_that_tie_it_to_the_surface_Å": {"Sc23": [2.03, 2.08, 2.08, 2.17, 2.24]}, "ligands'_bonds_to_metal_atoms_Å": ["hfac: O121–Sc22 2.27, F126–Sc48 2.39, O133–Sc23 2.29"], "rise_from_its_starting_place_Å": 0.07, "bader_charges_e": {"Sc23": 2.11, "O121": -1.24, "O133": -1.25, "sum over the ligands": -0.91}, "gap_eV": {"r²SCAN+rVV10": 2.69, "HSE06-D3(BJ)": 3.74}, "dipole_e_Å": -0.07}, {"state": "the surface with 2 hfac on its Sc atom and 2 H on its O atoms", "formula": "Sc₄₈C₁₀H₄O₇₆F₁₂", "other_starts_relaxed_by_dft_lie_higher_by_eV": [0.19, 0.43], "bonded_neighbours_Å": {"Sc23": "O101 1.96, O104 2.06, O74 2.12, O83 2.13, O121 2.19", "H135": "O100 0.96", "H136": "O102 0.96"}, "bonds_that_tie_it_to_the_surface_Å": {"Sc23": [1.96, 2.06, 2.12, 2.13]}, "ligands'_bonds_to_metal_atoms_Å": ["hfac: O121–Sc23 2.19, O133–Sc27 2.17", "hfac: O137–Sc20 2.42, O137–Sc22 2.31, O137–Sc23 2.75, O149–Sc22 2.16"], "rise_from_its_starting_place_Å": 0.11, "bader_charges_e": {"Sc23": 2.09, "O121": -1.24, "O133": -1.24, "O137": -1.3, "O149": -1.21, "sum over the ligands": -1.7}, "gap_eV": {"r²SCAN+rVV10": 2.64, "HSE06-D3(BJ)": 3.7}, "band_edges_from_the_vacuum_eV": {"r²SCAN+rVV10": {"highest_filled": -6.56, "lowest_empty": -3.92}, "HSE06-D3(BJ)": {"highest_filled": -7.25, "lowest_empty": -3.55}}, "dipole_e_Å": -0.13, "positions_Å": "Sc20 17.05 7.76 12.48; Sc22 15.43 10.73 12.78; Sc23 18.99 11.31 12.89; Sc27 17.38 14.05 12.68; O74 19.25 11.01 10.82; O83 17.09 11.90 12.14; O100 16.82 3.82 14.04; O101 19.31 13.24 12.97; O102 20.57 16.06 13.55; O104 20.65 10.11 13.09; O121 18.94 11.54 15.07; C122 19.46 12.31 15.90; C123 20.64 11.69 16.68; F124 20.19 10.74 17.51; F125 21.51 11.11 15.83; F126 21.32 12.58 17.41; C127 19.07 13.60 16.25; C128 17.95 14.24 15.71; C129 17.65 15.64 16.30; F130 18.63 16.51 15.95; F131 17.60 15.62 17.64; F132 16.49 16.13 15.85; O133 17.18 13.82 14.83; H134 19.62 14.11 17.04; H135 17.06 3.89 14.96; H136 20.21 16.00 14.44; O137 17.08 9.65 13.99; C138 17.06 9.60 15.28; C139 17.98 8.55 15.93; F140 19.25 8.71 15.53; F141 17.59 7.31 15.58; F142 17.96 8.61 17.26; C143 16.32 10.39 16.14; C144 15.55 11.51 15.74; C145 15.00 12.38 16.89; F146 14.25 11.64 17.73; F147 16.00 12.92 17.60; F148 14.25 13.37 16.42; O149 15.30 11.89 14.60; H150 16.43 10.21 17.20"}, {"state": "Hhfac", "formula": "C₅H₂O₂F₆", "bonded_neighbours_Å": {"H1": "O14 1.01"}, "bader_charges_e": {"H1": 0.65, "O14": -1.16}}]}, "run_times": ["r²SCAN+rVV10 relaxation in our DFT code, with the learned potential PET-MAD choosing the steps, 12 runs (120 to 150 atoms): 40 to 781 s each on 16 vCPUs (AMD EPYC, Intel Xeon).", "r²SCAN+rVV10 single point in our DFT code, with a search for lower electronic states, 12 runs (120 to 150 atoms): 96 to 783 s each on 16 vCPUs (AMD EPYC, AMD EPYC 9755, Intel Xeon, Intel Xeon 6975P-C).", "search for low forms with the learned potential PET-MAD and D3(BJ), 6 runs (122 to 150 atoms): 1,986 to 9,375 s each on 16 vCPUs (AMD EPYC).", "search for low forms with the learned potential PET-MAD and D3(BJ) (120 atoms): 2,030 s on 32 vCPUs (Intel Xeon).", "rev-vdW-DF2 single point in our DFT code, with a search for lower electronic states, 3 runs (120 to 150 atoms): 44 to 156 s each on 16 vCPUs (AMD EPYC, Intel Xeon).", "RPBE single point in our DFT code, with a search for lower electronic states, 3 runs (120 to 150 atoms): 34 to 123 s each on 16 vCPUs (AMD EPYC, Intel Xeon).", "HSE06-D3(BJ) single point in our DFT code, with a search for lower electronic states (120 atoms): 22 s on one H200.", "ωB97M-V single point in our DFT code, with a search for lower electronic states (120 atoms): 44 s on one H200.", "HSE06-D3(BJ) single point in our DFT code, with a search for lower electronic states, 2 runs (135 to 150 atoms): 23 to 28 s each on one H100.", "ωB97M-V single point in our DFT code, with a search for lower electronic states, 2 runs (135 to 150 atoms): 54 to 59 s each on one H100.", "search for a molecule's low forms with the learned potential OrbMol-v2 (15 atoms): 82 s on 8 vCPUs (AMD EPYC).", "r²SCAN+rVV10 relaxation of a molecule in our DFT code, with the learned potential OrbMol-v2 choosing the steps (15 atoms): 27 s on 16 vCPUs (AMD EPYC).", "r²SCAN+rVV10 single point of a molecule in our DFT code, with a search for lower electronic states (15 atoms): 29 s on 16 vCPUs (AMD EPYC).", "rev-vdW-DF2 single point of a molecule in our DFT code, with a search for lower electronic states (15 atoms): 20 s on 16 vCPUs (AMD EPYC).", "RPBE single point of a molecule in our DFT code, with a search for lower electronic states (15 atoms): 13 s on 16 vCPUs (AMD EPYC).", "HSE06-D3(BJ) single point of a molecule in our DFT code, with a search for lower electronic states (15 atoms): 19 s on one H200.", "ωB97M-V single point of a molecule in our DFT code, with a search for lower electronic states (15 atoms): 22 s on one H200."]}